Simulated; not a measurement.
{"formula": "GeSeS", "space_group": "P2_1/c", "property": "large polarons", "method": {"name": "r²SCAN+rVV10, by Fröhlich's model and Feynman's solution of it, from the band masses, the Born charges and the vibrations at Γ, with the response to a field in r²SCAN", "program": "dft", "known_error": "In our tests on six simple semiconductors and halides, the electrons' coupling lay within 20% of the value that follows from measurements in five (listed by Devreese, arXiv:cond-mat/0004497) and was half of it in CuCl (whose measured phonon we took from memory), and holes, edges of d or f bands and compounds of Pb, Bi or Po weren't tested."}, "notes": ["Spin–orbit coupling is left out. Where the edge is made of the p, d or f levels of Se, it can change a mass severalfold, and the other values change with the mass.", "Masses are in electron masses, at the polar phonons' energy from each band edge, and α is the Fröhlich coupling. The model leaves out short-range forces, which can trap a carrier whatever its α.", "Here k is in the reciprocal vectors of the cell that is given.", "The remaining notes are on the crystal's structure and ground state.", "The gap in r²SCAN+rVV10 is typically 20 to 30% too narrow, by our tests."], "values": {"electron_frohlich_coupling": 0.646, "electron_polaron_binding_meV": 22, "electron_polaron_mass_m_e": 0.69, "hole_frohlich_coupling": 0.697, "hole_polaron_binding_meV": 24, "hole_polaron_mass_m_e": 0.81, "mean_longitudinal_polar_phonon_meV": 34}, "structure": {"cell": {"a": 6.207, "b": 8.434, "c": 5.989, "beta": 99.86}, "sites": [["Ge", "4e", 0.1269, 0.1388, 0.1275], ["Se", "4e", 0.2529, 0.6076, 0.5073], ["S", "4e", 0.2533, 0.1385, 0.4985]], "relaxed_in": "r²SCAN+rVV10", "starting_structure": "a calculated one, made by putting other elements into a structure from the Materials Project or the Crystallography Open Database and relaxing it with the learned potential PET-OMat"}, "ground_state": {"method": "r²SCAN+rVV10", "program": "dft", "energy_above_hull_meV_per_atom": 7, "magnetic_order": "none"}, "notes_on_the_results": {"notes": ["ε∞ is 5.71 and ε₀ is 7.36, and 1/ε∞ − 1/ε₀, as a mean over directions, is 0.0382. The longitudinal polar modes that screen most lie between 16 and 50 meV. One mean stands for them only roughly.", "Electrons, at a point near k = (0.43, 0, −0.33): the conductivity mass is 0.62, and α uses ⟨√m⟩² = 0.64. Summed over the polar modes, α is 0.65, and with a mean phonon of 34 meV the length √(ħ/2mω) is 13.2 Å. The polaron is bound by 22.1 meV, and its mass is 0.69.", "Holes, at Γ: the conductivity mass is 0.70, and α uses ⟨√m⟩² = 0.81. Summed over the polar modes, α is 0.70, and with a mean phonon of 34 meV the length √(ħ/2mω) is 11.8 Å. The polaron is bound by 23.7 meV, and its mass is 0.81. With the band's anisotropy, the coupling is taken to add to the polaron's mass as α = 0.87 would in a round band. By direction and band, the masses run from about 0.31 to 1.7 or more, so one mass stands for them only roughly. Another valley at a point near k = (0.41, 0.4, 0.34), 0.08 eV further from the gap, is left out."]}, "run_times": {"this_property": ["r²SCAN+rVV10 finite-difference Γ-point phonons with their ground state (12 atoms, 60 k-points): 95 s on 16 vCPUs (AMD EPYC).", "r²SCAN DFPT permittivity and Born charges with their ground state (12 atoms, 60 k-points, 60-point k-mesh for the density and further k-points of its own for the field's response): 31 s on 16 vCPUs (AMD EPYC).", "r²SCAN+rVV10 single point with band energies, 2 runs (12 atoms, 36 k-points): 11 s (bands at 105 k-points) and 15 s (bands at 197 k-points) on 16 vCPUs (AMD EPYC).", "r²SCAN+rVV10 single point with band energies, 3 runs (12 atoms, 36 k-points): from 8 s (bands at 1 k-point) to 15 s (bands at 25 k-points) on 4 vCPUs (AMD EPYC), summing to 37 s.", "Together these used 43 vCPU-minutes."]}}